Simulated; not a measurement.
{"formula": "Zr2BS", "space_group": "R-3m", "property": "optical response and colour of a metal", "method": {"name": "r²SCAN", "program": "dft", "known_error": "In our tests on 21 metals, its reflectance near 633 nm missed the measured one by 4 percentage points in the median, but by 19 to 28 in copper, TiN and AuAl₂, and in an earlier test by 38 in VN."}, "notes": ["The spectrum is that of independent particles, without local fields or spin–orbit coupling. The free electrons' damping isn't calculated, but taken as 0.1 eV. The transitions between bands are smeared by 0.1 eV, and their lifetimes, which would smooth peaks and dips, are left out.", "A reflectance is a flat surface's at normal incidence, and the colour is that of its mirror reflection in daylight. They and ε are means over polarisations. The film is free-standing and has that mean ε, and the sunlight is AM1.5G. The sphere is far smaller than the wavelength, and a value for a range is a mean over photon energy.", "The lowest plasmon is taken as the first energy at which ε₁ rises through zero with an ε₂ under 2, or under 5 if that zero is sharp. The strongest peak of energy loss can lie far higher. Over 8 eV ε₁ often grazes zero, so the plasmon can be many eV wide, and another zero could have counted. Its energy hasn't been tested against measurement."], "caution": "The crystal's structure or ground state is in some doubt; see the notes after the results.", "values": {"unscreened_plasma_energy_of_free_electrons_eV": 4.88, "least_unscreened_plasma_energy_over_polarisations_eV": 2.89, "polarisation_of_plasmon_and_onset": "across c", "lowest_plasmon_eV": 19.62, "interband_onset_eV": 0.61, "reflectance_percent": {"450 nm": 44, "550 nm": 42, "633 nm": 43, "650 nm": 43}, "permittivity_at_633_nm": {"ε1": 8.9, "ε2": 12}, "interband_ε2": {"0.5 eV": 0.14, "0.75 eV": 3.0, "1 eV": 3.9, "1.25 eV": 4.1, "1.5 eV": 5.9, "2 eV": 12, "3 eV": 13, "5 eV": 8.8}, "colour_CIELAB": {"L*": 71, "a*": -1, "b*": -2, "C*": 2}, "sunlight_absorbed_by_an_opaque_piece_percent": 53, "daylight_through_a_10_nm_film_percent": 30, "width_of_hyperbolic_range_eV": 0.5, "absorption_of_a_small_sphere_in_water_um2_per_um3": {"400 to 700 nm": 14, "700 to 1350 nm": 8.6}, "mean_interband_ε2_from_800_to_2500_nm": 3.5}, "structure": {"cell": {"a": 3.538, "c": 18.249}, "sites": [["Zr", "6c", 0, 0, 0.2627], ["B", "3a", 0, 0, 0], ["S", "3b", 0, 0, 0.5]], "relaxed_in": "r²SCAN", "starting_structure": "a calculated one from the Alexandria database"}, "ground_state": {"method": "r²SCAN", "program": "dft", "energy_above_hull_meV_per_atom": 23, "magnetic_order": "none"}, "notes_on_the_results": {"notes": ["The free electrons' plasma energy is 4.88 eV (5.6 across c and 2.9 along c). The plasmon is given for light polarised across c, where the crystal conducts best. That polarisation's ε₁ first rises through zero at 1.39 eV, but with an ε₂ of 5.8 that is too damped to count as a plasmon. The lowest zero that is sharp, or has little loss, is the plasmon at 19.62 eV. By axis, the lowest plasmons are: none under 8 eV (a zero at 1.39 eV is too damped) across c and 0.65 eV along c.", "Up to 8 eV, the mean ε₂ of the transitions between bands has local peaks of 16 at 2.6 eV and 10 at 4.6 eV. For light polarised across c, the ε₂ of the transitions between bands first reaches 1 at 0.61 eV. A clear window, in which it stays under 1 just above the plasmon, is looked for only where the plasmon lies under 5 eV.", "At 633 nm, depending on the polarisation, it reflects 41% across c and 46% along c, a contrast of 5 points.", "Between 0.5 and 5 eV, a small sphere of it in water absorbs with its most prominent peak at 1.30 eV, where its cross-section for each volume is 16 μm² per μm³ and ε is −2.9 + 5.8i for the polarisation that absorbs most. By 5 eV that cross-section has risen further, to 49. The sphere's plasmon needs ε₁ near −3.5 and a small ε₂.", "From 0.71 eV to 1.21 eV the crystal is hyperbolic: ε₁ is negative for one polarisation and positive for another, and in both larger in size than ε₂. The loss matters least at 0.82 eV, where ε is −29 + 11i across c and 7.9 + 2.8i along c. Its lower end is set by the positive ε₁, and just beyond it ε is 3.0 + 3.1i along c. Its upper end is set by the negative ε₁, and just beyond it ε is −5.8 + 6.1i across c.", "The remaining notes are on the crystal's structure and ground state.", "The crystal lies 23 meV per atom above another structure of this formula, one from OQMD in space group P6_3/mmc."]}, "run_times": {"this_property": ["r²SCAN single point with independent-particle optics (4 atoms, 864 k-points, 31 empty bands): 12 min on 4 vCPUs (AMD EPYC)."]}}